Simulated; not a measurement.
{"formula": "YAg2F5", "space_group": "Pnma", "property": "band gap", "method": {"name": "HSE06, without phonons or spin–orbit coupling, but for the values that name the coupling", "program": "dft", "known_error": "In our tests on 80 compounds of Cu or Ag, HSE06 missed the measured gap by 0.35 eV on average, and was usually too narrow."}, "notes": ["The change that spin–orbit coupling makes to the gap is from HSE06 made self-consistent with it."], "values": {"band_gap_eV": 3.77, "gap_type": "direct", "valence_top_at": "Γ", "conduction_bottom_at": "Γ", "least_direct_gap_eV": 3.77, "band_gap_with_spin_orbit_eV": 3.65, "least_direct_gap_with_spin_orbit_eV": 3.65}, "structure": {"cell": {"a": 10.025, "b": 7.125, "c": 6.195}, "sites": [["Ag", "8d", 0.1693, 0.0053, 0.0419], ["Y", "4c", 0.0064, 0.25, 0.5733], ["F", "4c", 0.0093, 0.25, 0.9289], ["F", "4c", 0.1779, 0.25, 0.3572], ["F", "4c", 0.2923, 0.25, 0.8221], ["F", "8d", 0.082, 0.5377, 0.6546]], "relaxed_in": "r²SCAN", "starting_structure": "a calculated one from the Alexandria database"}, "ground_state": {"method": "r²SCAN", "program": "dft", "energy_above_hull_meV_per_atom": 37, "band_gap_eV": 2.3, "magnetic_order": "none"}, "run_times": {"this_property": ["HSE06 single point with band energies, 2 runs (32 atoms): 31 s (12 k-points, bands at 7 k-points) and 43 s (24 k-points, bands at 5 k-points) on 16 vCPUs (AMD EPYC).", "r²SCAN+SOC single point with band energies (32 atoms, 18 k-points, with a search for the band edges over many further k-points): 27 s on 16 vCPUs (AMD EPYC).", "HSE06+SOC single point (32 atoms, 12 k-points): 97 s on 32 vCPUs (AMD EPYC).", "Together these used 79 vCPU-minutes."]}}